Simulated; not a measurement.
{"material": "amorphous SiO₂/largely crystalline HfO₂ with an oxide layer of 50% Ce and 50% Ti", "family": "dipole layers between amorphous silica and largely crystalline hafnia", "design": {"dopant": "Ti", "codopant": "Ce", "share": 50}, "added_cations_1e14_per_cm2": {"Ce": 3.63, "Ti": 3.63}, "method": "Learned potentials made this structure. NEP89 quenched the two films, and PET-MAD relaxed them, and then, with every mass set to 25 u, melted the middle of the stack at 5000 K, held it at 3200 K for 4.5 ps, cooled it to 1400 K in 9 ps and then to 100 K, and relaxed it. r²SCAN at 500 eV (PAW, Γ point, dipole correction) then relaxed it for up to 12 steps, towards 0.12 eV/Å. Atoms tagged 0 stayed where the potentials put them, and those tagged 2 moved as one body. The undoped stacks' and crystalline oxides' values were calculated beforehand in the DFT code, with the same PAW files. A threshold shift is the vacuum step of a blank, which is the same stack with a layer of HfO₂, less this stack's.", "check_against_measurements": "This method missed its check: for six elements, differences between mean shifts were 0.32 V off, where 0.25 was allowed and predicting no change gives 0.44. That supports a large change's direction, and not its size. The other quantities are unchecked. No measured shift was compared for Ce. Measured with Ti alone, in other stacks: about +0.25 V for 1 nm of its oxide (Maeng et al., Applied Physics Letters 96, 082905, 2010).", "limits": "There is no silicon channel, gate metal or fixed charge, and the layer was put at the interface by hand. The potentials have no explicit long-range electrostatics. PET-MAD's energies favour large dipoles more than r²SCAN's do, so it probably exaggerates differences between layers. The slab's free faces can set its gap. The melt's height is fixed by an assumed volume for each oxide, which the added thickness mostly repeats.", "note": "This is one small glass. Its step scatters from glass to glass by 0.6 to 1.2 V, depending on the layer, so only the mean of many is a prediction. A state's shares are as the DFT code divides it among the atoms, and another division would give other shares.", "zero_of_the_shifts": "The blank only adds HfO₂ to HfO₂, which should shift nothing, yet its vacuum step lies 0.26 ± 0.05 V from that of the stack with no layer, for an unknown cause. So the zero of these shifts is unsure by about that much, and those from the blank were mostly more negative than the measured ones.", "threshold_shift_of_all_cells_V": {"mean": -0.348, "standard_error": 0.055, "cells": 124, "mean_from_the_stack_with_no_layer": -0.085}, "r2SCAN": {"vacuum_step_hafnia_less_silica_eV": -0.477, "slab_gap_eV": 0.817, "highest_filled_state_shares": {"O": 0.94, "Si": 0.0, "Hf": 0.05, "Ti": 0.0, "Ce": 0.0}, "lowest_empty_state_shares": {"O": 0.04, "Si": 0.0, "Hf": 0.0, "Ti": 0.0, "Ce": 0.96}, "threshold_shift_V": -0.271, "largest_force_left_eV_per_angstrom": 0.078, "dopants": {"Ce": {"effective_coordination_number": 4.94, "oxygen_bond_angstrom": 2.206, "share_of_its_oxygens_on_Si": 0.33, "share_of_its_oxygens_on_Hf": 0.61}, "Ti": {"effective_coordination_number": 4.45, "oxygen_bond_angstrom": 1.879, "share_of_its_oxygens_on_Si": 0.11, "share_of_its_oxygens_on_Hf": 0.72}}, "Si_O_Si_bridges": 43, "oxygens_on_one_Si": 10, "O_O_bonds": 0}, "structure_from_the_learned_potentials": {"cell_angstrom": [10.5, 10.5, 29.0], "elements": "O Si Si O Si Si O O O O O O O O Si Si O Si O O Si O Si O O O O O O O O O Si Si Si Si O Si O O O O O O O O O Si Si Si O O Si O Si Si Si O O Si O Si O O O O O O O O Si O O O O Hf O Hf Hf O O Hf O O Hf O O O O O O O O O Hf O O O O Hf Hf O Hf Hf Hf O O Hf O Hf O O Hf Hf Hf O Hf O Hf Hf O Hf O O O O O O O O O O O O Hf O O Hf O O Hf Hf O O Ti Ti Ce Ti O O Ti O O O O O O Ce O O O O Ce O O O Ce O", "tags": "001111010100100111101010100001111000001110011111100001000101111000001001212112212111211222221112121212211222212222211212111111122121111222211212111111111111111111111111", "positions_angstrom": [[3.792, 8.636, 7.604], [7.759, 6.128, 5.871], [9.869, 1.12, 9.397], [6.357, 0.738, 10.146], [0.02, 8.782, 8.892], [1.754, 10.314, 10.766], [2.529, 9.743, 5.675], [4.112, 5.005, 9.792], [0.84, 8.974, 7.478], [9.792, 7.315, 9.054], [9.82, 1.981, 8.007], [0.315, 0.647, 5.987], [1.085, 8.872, 10.185], [5.934, 2.507, 5.581], [5.158, 8.145, 8.346], [6.486, 0.014, 11.579], [9.27, 2.708, 13.145], [3.162, 1.323, 8.955], [2.354, 9.271, 14.605], [5.305, 6.587, 7.963], [9.014, 1.41, 12.205], [7.894, 6.068, 7.482], [6.225, 5.523, 13.124], [7.062, 10.428, 5.535], [6.507, 3.327, 9.602], [6.581, 5.103, 5.423], [7.075, 1.338, 7.733], [5.059, 8.904, 5.298], [7.426, 7.683, 5.462], [5.038, 8.224, 9.952], [6.969, 8.947, 11.38], [5.078, 0.18, 12.354], [7.155, 4.693, 10.331], [0.003, 4.905, 6.01], [1.467, 10.311, 6.76], [2.9, 5.617, 5.804], [6.392, 8.9, 7.603], [5.436, 4.038, 5.888], [3.267, 3.559, 11.942], [2.062, 10.262, 12.34], [8.982, 1.781, 10.584], [0.161, 3.307, 5.857], [8.515, 2.015, 5.684], [6.783, 6.326, 10.166], [10.103, 0.285, 12.512], [0.812, 0.99, 10.146], [2.783, 2.798, 9.467], [10.093, 3.947, 13.775], [6.113, 1.802, 8.966], [7.073, 1.446, 6.114], [10.377, 5.223, 7.609], [4.625, 1.343, 8.312], [3.629, 8.592, 5.968], [8.684, 4.881, 9.687], [6.535, 8.962, 5.964], [9.963, 1.967, 6.387], [4.356, 5.309, 8.228], [1.59, 4.995, 10.431], [9.2, 5.596, 5.289], [2.909, 4.072, 10.449], [3.179, 0.158, 10.083], [6.144, 7.591, 10.99], [9.5, 10.045, 9.037], [1.372, 5.433, 5.336], [4.016, 4.548, 5.217], [2.956, 5.472, 7.43], [5.168, 4.098, 7.504], [2.117, 0.875, 7.834], [6.831, 4.529, 11.933], [3.246, 7.139, 5.396], [9.157, 5.873, 8.462], [7.547, 0.804, 12.51], [4.184, 7.386, 23.783], [3.153, 1.472, 18.124], [0.686, 10.2, 23.738], [6.15, 0.181, 19.725], [7.586, 3.908, 20.138], [0.686, 3.58, 22.248], [4.186, 8.832, 22.261], [0.116, 5.504, 17.879], [5.938, 4.995, 21.766], [2.283, 2.984, 19.323], [7.541, 5.553, 18.22], [2.45, 6.593, 18.762], [4.185, 3.579, 22.25], [2.502, 6.184, 12.974], [5.1, 8.904, 14.477], [5.938, 10.245, 21.776], [0.685, 4.946, 23.723], [7.683, 10.199, 23.737], [7.688, 4.946, 23.723], [2.436, 4.994, 21.767], [1.057, 1.202, 19.682], [4.335, 0.831, 20.177], [2.714, 10.361, 19.591], [7.683, 2.142, 23.779], [5.275, 4.168, 17.54], [7.683, 7.386, 23.781], [2.116, 3.6, 17.464], [5.935, 6.242, 23.353], [5.997, 9.309, 16.288], [4.184, 2.14, 23.781], [0.686, 8.833, 22.263], [0.948, 4.66, 16.332], [0.655, 7.614, 18.477], [2.436, 2.465, 21.966], [9.436, 7.719, 21.971], [7.685, 8.833, 22.262], [9.434, 10.246, 21.781], [4.505, 2.348, 16.884], [5.935, 7.719, 21.97], [2.435, 10.246, 21.779], [9.435, 6.24, 23.353], [9.434, 0.998, 23.362], [2.435, 6.241, 23.353], [0.724, 9.019, 20.144], [9.312, 4.8, 19.376], [0.685, 2.142, 23.778], [9.854, 0.129, 19.797], [5.935, 0.994, 23.36], [9.291, 6.928, 19.371], [7.365, 7.597, 18.753], [2.447, 8.999, 18.094], [7.685, 8.007, 16.746], [7.655, 9.049, 20.164], [6.757, 2.649, 16.03], [7.304, 5.706, 14.296], [9.434, 2.467, 21.967], [4.189, 10.198, 23.735], [0.16, 8.062, 13.047], [4.186, 4.945, 23.723], [5.53, 6.693, 19.238], [3.713, 2.593, 14.944], [2.49, 5.56, 15.504], [5.806, 4.702, 19.428], [9.436, 4.994, 21.765], [5.934, 2.466, 21.967], [7.684, 3.581, 22.248], [2.436, 7.72, 21.971], [4.072, 3.738, 20.028], [3.082, 4.192, 13.806], [2.435, 0.996, 23.361], [10.087, 10.018, 15.097], [0.685, 7.386, 23.782], [3.818, 7.708, 18.572], [9.346, 9.078, 16.429], [0.833, 6.522, 11.7], [7.672, 1.716, 17.441], [8.751, 3.243, 17.704], [7.762, 0.068, 16.528], [0.602, 9.656, 13.615], [9.849, 9.554, 18.114], [10.106, 5.155, 12.719], [5.686, 6.912, 12.392], [4.893, 5.076, 13.952], [0.101, 7.756, 16.546], [0.538, 3.799, 20.028], [3.504, 7.396, 14.777], [4.55, 7.731, 16.726], [8.121, 1.008, 19.285], [5.891, 9.258, 18.321], [4.886, 0.479, 16.027], [3.869, 0.324, 14.002], [3.989, 8.76, 20.128], [9.596, 4.399, 15.279], [5.986, 1.647, 18.242], [7.412, 4.631, 16.2], [1.132, 3.589, 14.258]]}, "structure_after_r2SCAN": {"cell_angstrom": [10.5, 10.5, 29.0], "elements": "O Si Si O Si Si O O O O O O O O Si Si O Si O O Si O Si O O O O O O O O O Si Si Si Si O Si O O O O O O O O O Si Si Si O O Si O Si Si Si O O Si O Si O O O O O O O O Si O O O O Hf O Hf Hf O O Hf O O Hf O O O O O O O O O Hf O O O O Hf Hf O Hf Hf Hf O O Hf O Hf O O Hf Hf Hf O Hf O Hf Hf O Hf O O O O O O O O O O O O Hf O O Hf O O Hf Hf O O Ti Ti Ce Ti O O Ti O O O O O O Ce O O O O Ce O O O Ce O", "tags": "001111010100100111101010100001111000001110011111100001000101111000001001212112212111211222221112121212211222212222211212111111122121111222211212111111111111111111111111", "positions_angstrom": [[3.792, 8.636, 7.604], [7.759, 6.128, 5.871], [9.807, 1.094, 9.372], [6.309, 0.618, 10.095], [0.01, 8.781, 8.878], [1.677, 10.34, 10.746], [2.529, 9.743, 5.675], [4.08, 5.004, 9.791], [0.84, 8.974, 7.478], [9.788, 7.308, 9.057], [9.82, 1.981, 8.007], [0.315, 0.647, 5.987], [1.057, 8.891, 10.162], [5.934, 2.507, 5.581], [5.158, 8.145, 8.346], [6.378, -0.136, 11.517], [9.159, 2.466, 13.105], [3.159, 1.328, 8.942], [2.13, 9.095, 14.49], [5.305, 6.587, 7.963], [8.864, 1.222, 12.13], [7.894, 6.068, 7.482], [6.12, 5.378, 13.058], [7.062, 10.428, 5.535], [6.514, 3.268, 9.578], [6.581, 5.103, 5.423], [7.075, 1.338, 7.733], [5.059, 8.904, 5.298], [7.426, 7.683, 5.462], [5.005, 8.17, 9.951], [6.954, 8.822, 11.357], [4.944, -0.064, 12.227], [7.158, 4.627, 10.3], [0.003, 4.905, 6.01], [1.467, 10.311, 6.76], [2.9, 5.617, 5.804], [6.392, 8.9, 7.603], [5.436, 4.038, 5.888], [3.139, 3.456, 11.836], [1.904, 10.28, 12.332], [8.853, 1.683, 10.538], [0.161, 3.307, 5.857], [8.515, 2.015, 5.684], [6.762, 6.247, 10.125], [9.899, 0.029, 12.358], [0.739, 1.016, 10.138], [2.756, 2.821, 9.343], [9.95, 3.733, 13.688], [6.11, 1.749, 8.969], [7.073, 1.446, 6.114], [10.377, 5.223, 7.609], [4.625, 1.343, 8.312], [3.629, 8.592, 5.968], [8.7, 4.864, 9.684], [6.535, 8.962, 5.964], [9.963, 1.967, 6.387], [4.356, 5.309, 8.228], [1.508, 4.944, 10.301], [9.2, 5.596, 5.289], [2.85, 4.053, 10.367], [3.118, 0.206, 10.109], [6.104, 7.485, 10.966], [9.465, 10.022, 8.986], [1.372, 5.433, 5.336], [4.016, 4.548, 5.217], [2.956, 5.472, 7.43], [5.168, 4.098, 7.504], [2.117, 0.875, 7.834], [6.799, 4.426, 11.881], [3.246, 7.139, 5.396], [9.157, 5.873, 8.462], [7.381, 0.691, 12.472], [3.85, 6.912, 23.558], [2.801, 1.044, 17.916], [0.352, 9.726, 23.513], [5.84, -0.218, 19.529], [7.265, 3.454, 19.917], [0.352, 3.106, 22.023], [3.852, 8.358, 22.036], [-0.178, 5.085, 17.762], [5.604, 4.521, 21.542], [1.958, 2.517, 19.146], [7.252, 5.148, 18.062], [2.136, 6.144, 18.485], [3.851, 3.106, 22.025], [2.326, 5.984, 12.89], [4.827, 8.638, 14.303], [5.604, 9.771, 21.552], [0.351, 4.472, 23.498], [7.349, 9.726, 23.513], [7.354, 4.473, 23.498], [2.102, 4.52, 21.542], [0.703, 0.722, 19.464], [3.994, 0.354, 19.946], [2.372, 9.899, 19.365], [7.349, 1.668, 23.554], [5.016, 3.801, 17.33], [7.349, 6.913, 23.557], [1.88, 3.232, 17.294], [5.601, 5.768, 23.128], [5.757, 8.956, 16.107], [3.85, 1.666, 23.556], [0.352, 8.36, 22.038], [0.786, 4.408, 16.214], [0.334, 7.172, 18.271], [2.102, 1.991, 21.741], [9.102, 7.245, 21.747], [7.352, 8.359, 22.037], [9.1, 9.772, 21.557], [4.202, 1.987, 16.776], [5.601, 7.245, 21.745], [2.101, 9.772, 21.554], [9.101, 5.767, 23.128], [9.1, 0.524, 23.137], [2.101, 5.768, 23.128], [0.413, 8.552, 19.913], [9.001, 4.394, 19.241], [0.352, 1.668, 23.553], [9.514, -0.355, 19.586], [5.601, 0.521, 23.135], [8.974, 6.522, 19.186], [7.06, 7.192, 18.542], [2.13, 8.551, 17.838], [7.396, 7.609, 16.552], [7.356, 8.638, 19.942], [6.463, 2.256, 15.831], [7.159, 5.518, 14.266], [9.1, 1.993, 21.743], [3.856, 9.724, 23.51], [0.044, 7.864, 12.956], [3.852, 4.472, 23.499], [5.222, 6.28, 19.008], [3.542, 2.294, 14.775], [2.396, 5.256, 15.406], [5.495, 4.287, 19.243], [9.102, 4.52, 21.541], [5.6, 1.992, 21.742], [7.35, 3.107, 22.024], [2.102, 7.246, 21.746], [3.769, 3.28, 19.794], [2.973, 3.956, 13.735], [2.101, 0.523, 23.136], [9.888, 9.728, 15.002], [0.352, 6.912, 23.557], [3.505, 7.267, 18.347], [9.087, 8.623, 16.2], [0.63, 6.328, 11.616], [7.365, 1.309, 17.22], [8.416, 2.831, 17.48], [7.484, -0.337, 16.276], [0.416, 9.481, 13.536], [9.533, 9.053, 17.888], [9.922, 4.933, 12.623], [5.61, 6.771, 12.331], [4.765, 4.866, 13.804], [-0.18, 7.269, 16.291], [0.207, 3.33, 19.813], [3.205, 7.165, 14.647], [4.312, 7.354, 16.512], [7.831, 0.565, 19.033], [5.596, 8.878, 18.122], [4.624, 0.137, 15.908], [3.702, 0.089, 13.884], [3.637, 8.283, 19.896], [9.436, 4.129, 15.192], [5.689, 1.295, 18.087], [7.186, 4.23, 16.06], [1.001, 3.397, 14.124]]}, "run_times": ["melt and quench of 2 cells with the learned potential PET-MAD, 64 runs (168 atoms): 2,435 to 5,540 s each on 4 vCPUs (AMD EPYC, Intel Xeon).", "r²SCAN relaxation, 128 runs (168 atoms): 388 to 6,854 s each on 16 vCPUs (AMD EPYC, Intel Xeon).", "HSE06 single point, 3 runs (168 atoms): 588 to 840 s each on 16 vCPUs (AMD EPYC)."]}